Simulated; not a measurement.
{"formula": "Mg6RuO8", "space_group": "Fm-3m", "property": "magnetic ground state among collinear orders", "method": {"name": "r²SCAN", "program": "dft", "known_error": "On insulators without a U in our tests, it told rightly whether a magnet has a net moment or is an antiferromagnet in 124 of 135, missed measured ordered moments by 0.4 μB on average, and gave an order to 9 of 22 that really have none. Its competing phases and elements may have used one too. Put on one zero, their energies agreed within 0.13 meV per atom in nine of ten, but about one magnetic run in fifty ended in another state."}, "notes": ["The moments are spins alone, and a site's is that within a sphere whose radius is about 0.4 of its atom's shortest bond. That holds only a third to three quarters of a 4d or 5d ion's spin.", "A label such as O2 counts that element's sites, in the structure's order."], "caution": "Some of these results are doubtful; see the notes after them.", "structure": {"cell": {"a": 8.447}, "sites": [["Mg", "24d", 0, 0.25, 0.25], ["Ru", "4a", 0, 0, 0], ["O", "8c", 0.25, 0.25, 0.25], ["O", "24e", 0.2369, 0, 0]], "relaxed_in": "r²SCAN", "starting_structure": "a calculated one, made by putting other elements into a structure from the Materials Project or the Crystallography Open Database and relaxing it with the learned potential PET-OMat"}, "values": {"magnetic_order": "antiferromagnetic", "kind_of_order_is_decided_in_this_method": true, "net_moment_μB_per_formula_unit": 0.0, "site_moments_μB": {"Ru": [1.15, -1.15], "O2": [0.1, -0.1, 0.03, -0.03]}, "list_of_orders_from_another_structure_or_filling": [{"order": "the ground state's order (spins opposed in 2/3 of the Ru–Ru pairs at 5.97 Å)", "energy_meV_per_magnetic_atom": -66}, {"order": "spins opposed in half of the Ru–Ru pairs at 5.97 Å", "energy_meV_per_magnetic_atom": -12.4}, {"order": "parallel spins", "energy_meV_per_magnetic_atom": 0}, {"order": "no moments", "energy_meV_per_magnetic_atom": 632}]}, "ground_state": {"method": "r²SCAN", "program": "dft", "energy_above_hull_meV_per_atom": 38}, "notes_on_the_results": {"notes": ["By their coarse meshes of k-points, the list's energies can be several meV off.", "Spins are opposed in 2/3 of the Ru–Ru pairs at 5.97 Å and in none at 8.45 Å. The spins form alternating (100) layers, 4.2 Å apart.", "This is the lowest state found from eight collinear starts. The list's distances and energies, per Ru, are from rougher runs with fewer k-points, on the structure to which parallel spins first relaxed. With the two compared states relaxed and with the full k-points, this state lies 10.0 meV per Ru below parallel spins. In the list, the states at −12.4, 0 and +632 are metals.", "The starting structure's symmetry leaves electrons in a partly filled degenerate level, which this order's lower symmetry splits. Parallel spins weren't found with the same distortion, so the small difference between the two may hold more than a coupling of the spins.", "In its magnetic order, a distortion strains the crystal by up to 0.7% and shifts atoms by up to 0.03 Å, which is averaged out in the structure that is given. Before that averaging, Ru has 6 O (2 at 1.96 and 4 at 2.02 Å).", "The list is from before parallel spins gained 102 meV per Ru, so its differences hold much of that gain, and aren't couplings of the spins.", "Without a U, the gap in r²SCAN of a compound with moments on an open d shell can be several times too narrow.", "The ground state leaves out spin–orbit coupling, which is strong on Ru, and can change or remove the moments, and with them the order and any gap."]}}